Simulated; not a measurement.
{"formula": "Ba2Ag5Sn3", "space_group": "Ibam", "property": "plasma frequency and Fermi velocity", "method": {"name": "r²SCAN", "program": "The DFT code and BoltzTraP2 26.3.1", "known_error": "In our tests on 28 metals, its plasma frequencies missed the measured ones by 13% in the median and were mostly too high, most of all in the magnets Fe and FeSn, at 1.7 and 2.6 times the measured."}, "notes": ["BoltzTraP2 interpolated the bands from 4017 irreducible k-points. The sums over the Fermi surface are at 300 K, without spin–orbit coupling. The plasma frequency is Drude's, unscreened. All electrons are taken to have one mean free path λ, which isn't calculated. Correlations that make electrons heavier are left out."], "structure": {"cell": {"a": 11.458, "b": 13.382, "c": 6.871}, "sites": [["Ba", "8j", 0.2353, 0.1241, 0], ["Ag", "4a", 0, 0, 0.25], ["Ag", "8g", 0, 0.2683, 0.25], ["Ag", "8j", 0.1428, 0.3851, 0], ["Sn", "4b", 0.5, 0, 0.25], ["Sn", "8j", 0.1178, 0.8653, 0]], "relaxed_in": "r²SCAN", "starting_structure": "a calculated one from the Alexandria database"}, "values": {"plasma_frequency_eV": 2.61, "rms_fermi_velocity_1e5_m_per_s": 4.0, "resistivity_times_mean_free_path_1e-16_ohm_m2": 31.4, "lowest_plasma_frequency_eV": 2.48, "highest_plasma_frequency_eV": 2.81, "resistivity_times_mean_free_path_along_best_axis_1e-16_ohm_m2": 26.9, "resistivity_times_mean_free_path_along_worst_axis_1e-16_ohm_m2": 34.7}, "ground_state": {"method": "r²SCAN", "program": "dft", "energy_above_hull_meV_per_atom": 47, "magnetic_order": "none"}, "notes_on_the_results": {"notes": ["The plasma frequency is 2.81 eV along c, 2.53 along b and 2.48 along a, with a root mean square of 2.61. On their own k-mesh, these sums have 0.43 states per eV and atom at the Fermi level.", "The resistivity times λ is 26.9 × 10⁻¹⁶ Ω m² along c, 34.0 along a and 34.7 along b, with a harmonic mean of 31.4."]}, "run_times": {"this_property": ["r²SCAN single point with band energies, 17 runs (20 atoms, 96 k-points): from 20 s (bands at 31 k-points) to 3.9 min (bands at 704 k-points) on 16 vCPUs (Intel Xeon), summing to 36 min.", "BoltzTraP2, band interpolation and Boltzmann transport, 5 runs (20 atoms, 9 bands): from 4 s (31 irreducible k-points) to 13 s (1,408 irreducible k-points) on 4 vCPUs (AMD EPYC), summing to 30 s.", "BoltzTraP2, band interpolation and Boltzmann transport (20 atoms, 9 bands, 4,017 irreducible k-points): 54 s on 32 vCPUs (AMD EPYC).", "Together these used 10 vCPU-hours."]}}